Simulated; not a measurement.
{"material": "amorphous SiO₂/largely crystalline HfO₂ with an oxide layer of 75% Nb and 25% Dy", "family": "dipole layers between amorphous silica and largely crystalline hafnia", "design": {"dopant": "Dy", "codopant": "Nb", "share": 75}, "added_cations_1e14_per_cm2": {"Dy": 1.81, "Nb": 5.44}, "method": "Learned potentials made this structure. NEP89 quenched the two films, and PET-MAD relaxed them, and then, with every mass set to 25 u, melted the middle of the stack at 5000 K, held it at 3200 K for 4.5 ps, cooled it to 1400 K in 9 ps and then to 100 K, and relaxed it. r²SCAN in our DFT code at 500 eV (PAW, Γ point, dipole correction) then relaxed it for up to 12 steps, towards 0.12 eV/Å. Atoms tagged 0 stayed where the potentials put them, and those tagged 2 moved as one body. The undoped stacks' and crystalline oxides' values were calculated beforehand in our DFT code, with the same PAW files. A threshold shift is the vacuum step of a blank, which is the same stack with a layer of HfO₂, less this stack's. The learned potential is poor for open 4f shells, so it melted Y in place of Dy, and only the DFT relaxation tells the two apart. There Dy is trivalent, with its 4f electrons held in the core, so their levels are left out of the gap.", "check_against_measurements": "This method missed its check: for six elements, differences between mean shifts were 0.32 V off, where 0.25 was allowed and predicting no change gives 0.44. That supports a large change's direction, and not its size. The other quantities are unchecked. Measured with Dy alone, in other stacks: about −0.25 V from a 1 nm cap, of which an unknown share reached the interface (Van Elshocht et al., Journal of Vacuum Science and Technology B 27, 209, 2009). No measured shift was compared for Nb.", "limits": "There is no silicon channel, gate metal or fixed charge, and the layer was put at the interface by hand. The potentials have no explicit long-range electrostatics. PET-MAD's energies favour large dipoles more than r²SCAN's do, so it probably exaggerates differences between layers. The slab's free faces can set its gap. The melt's height is fixed by an assumed volume for each oxide, which the added thickness mostly repeats.", "note": "This is one small glass. Its step scatters from glass to glass by 0.6 to 1.2 V, depending on the layer, so only the mean of many is a prediction. A state's shares are as our DFT code divides it among the atoms, and another division would give other shares.", "caution": "Some of these results are doubtful; see the notes after them.", "zero_of_the_shifts": "The blank only adds HfO₂ to HfO₂, which should shift nothing, yet its vacuum step lies 0.26 ± 0.05 V from that of the stack with no layer, for an unknown cause. So the zero of these shifts is unsure by about that much, and those from the blank were mostly more negative than the measured ones. This layer's mean shift is negative from the blank and positive from the stack with no layer, so the calculation doesn't show which way it moves a threshold.", "threshold_shift_of_all_cells_V": {"mean": -0.151, "standard_error": 0.07, "cells": 128, "mean_from_the_stack_with_no_layer": 0.113}, "r2SCAN": {"vacuum_step_hafnia_less_silica_eV": -1.109, "slab_gap_eV": 3.224, "highest_filled_state_shares": {"Si": 0.0, "O": 0.95, "Hf": 0.05, "Dy": 0.0, "Nb": 0.0}, "lowest_empty_state_shares": {"Si": 0.02, "O": 0.32, "Hf": 0.02, "Dy": 0.01, "Nb": 0.64}, "threshold_shift_V": 0.258, "largest_force_left_eV_per_angstrom": 0.098, "dopants": {"Dy": {"effective_coordination_number": 5.04, "oxygen_bond_angstrom": 2.244, "share_of_its_oxygens_on_Si": 0.4, "share_of_its_oxygens_on_Hf": 0.3}, "Nb": {"effective_coordination_number": 4.48, "oxygen_bond_angstrom": 1.916, "share_of_its_oxygens_on_Si": 0.19, "share_of_its_oxygens_on_Hf": 0.67}}, "Si_O_Si_bridges": 44, "oxygens_on_one_Si": 8, "O_O_bonds": 0}, "structure_from_the_learned_potentials": {"cell_angstrom": [10.5, 10.5, 30.0], "elements": "Si O Si O O O O O O Si O O O O Si Si O Si O Si O O O O Si O Si Si O O Si O O Si Si Si O O O Si O Si O O O Si Si Si Si O O O O O O O O O O O Si Si O O Si O O Si O O O O O O O Hf Hf O O Hf O O O Hf O O Hf O Hf O O Hf O Hf O O Hf Hf O O Hf O O Hf O O O O Hf Hf Hf O O O O O Hf O Hf O O O O O O O O Hf Hf O O O Hf Hf Hf O O O O O O Hf Hf O Dy O O Nb O O Nb O O Nb O O O Nb Dy O O O O Nb O O O O Nb O", "tags": "00010100001101010001111001111001111101100101001000011001000111011110001111212111112121212121211111221211212122221112212222211211122122121222122211111111111111111111111111", "positions_angstrom": [[9.522, 5.212, 6.589], [1.116, 10.161, 7.799], [8.882, 2.516, 6.582], [1.595, 10.232, 11.995], [2.77, 6.05, 5.756], [5.175, 3.194, 13.643], [8.828, 3.955, 5.805], [6.67, 3.954, 9.155], [2.35, 8.626, 5.874], [1.227, 9.735, 6.21], [9.868, 9.187, 12.954], [7.955, 7.539, 12.541], [7.623, 1.512, 6.315], [3.742, 8.079, 10.156], [9.323, 7.994, 6.528], [3.415, 4.502, 9.316], [2.025, 3.406, 5.494], [4.542, 7.228, 9.039], [2.175, 1.933, 7.545], [3.026, 0.246, 11.406], [8.774, 1.486, 10.635], [0.519, 1.794, 9.431], [3.519, 1.597, 12.243], [5.944, 7.46, 8.221], [6.15, 8.318, 6.841], [4.221, 9.742, 11.857], [7.51, 8.117, 11.135], [9.936, 8.157, 9.616], [2.788, 0.5, 9.815], [8.635, 5.38, 7.956], [1.447, 2.0, 6.087], [5.967, 7.681, 11.006], [5.914, 2.202, 11.156], [4.522, 8.182, 11.544], [10.003, 2.539, 10.441], [1.401, 4.328, 11.728], [1.71, 0.561, 5.366], [4.182, 3.113, 9.568], [2.502, 6.281, 14.728], [3.375, 7.465, 6.325], [9.518, 6.581, 5.746], [5.188, 1.895, 12.606], [7.717, 8.217, 6.421], [4.471, 5.694, 9.57], [3.365, 7.484, 7.95], [2.111, 4.739, 6.47], [0.717, 8.828, 12.156], [8.258, 4.146, 8.932], [6.875, 0.624, 7.481], [3.033, 4.495, 7.766], [9.944, 7.774, 8.035], [5.854, 0.701, 13.39], [0.494, 2.924, 11.709], [5.924, 9.937, 6.933], [8.842, 2.826, 8.18], [9.898, 9.767, 9.856], [4.935, 7.755, 5.869], [0.576, 4.932, 6.968], [10.242, 9.147, 5.84], [0.591, 7.911, 10.765], [8.505, 0.055, 9.921], [5.725, 2.677, 9.608], [5.98, 1.523, 8.473], [8.516, 7.481, 10.047], [3.045, 7.614, 13.948], [9.256, 4.0, 10.222], [7.479, 9.736, 10.873], [1.67, 0.915, 8.697], [10.326, 1.927, 6.21], [8.086, 10.448, 8.326], [2.118, 4.573, 10.304], [1.595, 7.928, 13.198], [1.776, 0.576, 17.301], [2.269, 8.838, 19.161], [1.47, 4.717, 24.629], [9.033, 2.813, 15.328], [8.475, 6.162, 23.099], [1.137, 5.652, 16.829], [1.688, 3.772, 21.121], [10.161, 7.363, 20.397], [8.228, 3.656, 20.522], [7.17, 2.012, 15.698], [6.718, 2.326, 22.623], [4.668, 4.759, 18.22], [1.464, 2.273, 24.566], [3.383, 1.088, 19.015], [3.219, 3.569, 24.205], [10.252, 9.42, 20.255], [6.72, 3.576, 24.209], [1.478, 6.72, 20.946], [4.973, 9.967, 24.626], [3.135, 2.619, 20.517], [10.217, 7.569, 22.608], [0.228, 10.266, 16.18], [4.863, 10.354, 17.358], [2.814, 3.563, 18.551], [8.556, 10.304, 19.436], [1.23, 0.148, 19.269], [6.723, 10.296, 22.812], [8.476, 9.974, 24.623], [10.256, 3.419, 20.688], [3.223, 5.04, 22.814], [0.003, 4.942, 19.384], [6.631, 7.091, 20.264], [10.22, 10.295, 22.802], [5.053, 3.538, 19.946], [3.218, 2.319, 22.618], [7.675, 8.601, 19.46], [4.973, 0.91, 23.103], [10.223, 8.823, 24.192], [1.471, 0.907, 23.091], [10.212, 2.323, 22.612], [1.776, 0.967, 20.989], [9.784, 6.708, 14.667], [8.458, 6.451, 20.954], [8.471, 2.281, 24.575], [4.973, 6.158, 23.102], [3.57, 1.226, 15.243], [3.224, 8.821, 24.196], [6.733, 7.574, 22.617], [3.227, 7.567, 22.613], [3.225, 10.292, 22.805], [4.967, 4.719, 24.634], [9.603, 3.267, 17.041], [0.002, 7.486, 18.421], [1.473, 7.526, 24.561], [4.973, 1.11, 20.965], [0.8, 3.9, 17.876], [6.734, 2.457, 20.548], [8.483, 7.53, 24.574], [6.722, 5.046, 22.82], [8.384, 1.025, 20.99], [8.471, 0.914, 23.097], [1.472, 6.153, 23.095], [3.275, 7.491, 20.39], [4.966, 2.276, 24.579], [0.116, 3.991, 14.523], [4.978, 7.527, 24.572], [8.472, 4.724, 24.63], [10.222, 5.04, 22.809], [4.85, 6.367, 21.011], [6.728, 8.824, 24.202], [10.218, 3.57, 24.201], [1.474, 9.967, 24.616], [5.349, 10.049, 15.115], [9.896, 0.063, 17.972], [0.449, 5.568, 12.242], [5.02, 10.499, 19.184], [9.106, 9.408, 15.568], [4.063, 7.214, 12.73], [8.59, 8.195, 14.222], [2.056, 3.047, 16.198], [4.981, 8.768, 19.962], [3.301, 1.851, 16.984], [5.267, 4.995, 16.27], [4.965, 2.797, 17.172], [6.876, 8.465, 14.769], [0.761, 5.681, 14.118], [1.901, 2.333, 14.094], [3.253, 6.427, 18.562], [6.19, 5.903, 18.798], [6.736, 0.895, 19.052], [3.695, 8.763, 14.8], [1.601, 7.283, 17.584], [0.373, 2.239, 19.211], [1.364, 8.554, 16.277], [2.328, 4.161, 13.031], [7.666, 4.315, 14.839], [6.056, 3.56, 15.32], [10.498, 1.331, 14.919]]}, "structure_after_r2SCAN": {"cell_angstrom": [10.5, 10.5, 30.0], "elements": "Si O Si O O O O O O Si O O O O Si Si O Si O Si O O O O Si O Si Si O O Si O O Si Si Si O O O Si O Si O O O Si Si Si Si O O O O O O O O O O O Si Si O O Si O O Si O O O O O O O Hf Hf O O Hf O O O Hf O O Hf O Hf O O Hf O Hf O O Hf Hf O O Hf O O Hf O O O O Hf Hf Hf O O O O O Hf O Hf O O O O O O O O Hf Hf O O O Hf Hf Hf O O O O O O Hf Hf O Dy O O Nb O O Nb O O Nb O O O Nb Dy O O O O Nb O O O O Nb O", "tags": "00010100001101010001111001111001111101100101001000011001000111011110001111212111112121212121211111221211212122221112212222211211122122121222122211111111111111111111111111", "positions_angstrom": [[9.522, 5.212, 6.589], [1.116, 10.161, 7.799], [8.882, 2.516, 6.582], [1.726, 10.174, 11.989], [2.77, 6.05, 5.756], [5.348, 3.155, 13.649], [8.828, 3.955, 5.805], [6.67, 3.954, 9.155], [2.35, 8.626, 5.874], [1.227, 9.735, 6.21], [9.967, 9.04, 12.813], [7.832, 7.629, 12.654], [7.623, 1.512, 6.315], [3.75, 8.063, 10.17], [9.323, 7.994, 6.528], [3.43, 4.497, 9.308], [2.025, 3.406, 5.494], [4.542, 7.228, 9.039], [2.175, 1.933, 7.545], [3.12, 0.255, 11.388], [8.807, 1.482, 10.636], [0.524, 1.801, 9.42], [3.626, 1.575, 12.28], [5.944, 7.46, 8.221], [6.15, 8.318, 6.841], [4.368, 9.779, 11.758], [7.573, 8.13, 11.17], [10.012, 8.155, 9.617], [2.814, 0.538, 9.81], [8.635, 5.38, 7.956], [1.447, 2.0, 6.087], [6.043, 7.692, 10.887], [5.976, 2.173, 11.144], [4.634, 8.206, 11.49], [10.021, 2.548, 10.44], [1.434, 4.319, 11.697], [1.71, 0.561, 5.366], [4.201, 3.115, 9.587], [2.702, 6.278, 14.69], [3.375, 7.465, 6.325], [9.518, 6.581, 5.746], [5.312, 1.853, 12.618], [7.717, 8.217, 6.421], [4.479, 5.692, 9.561], [3.365, 7.484, 7.95], [2.111, 4.739, 6.47], [0.86, 8.764, 12.09], [8.258, 4.146, 8.932], [6.875, 0.624, 7.481], [3.033, 4.495, 7.766], [9.944, 7.774, 8.035], [5.995, 0.658, 13.392], [0.518, 2.932, 11.695], [5.924, 9.937, 6.933], [8.842, 2.826, 8.18], [9.938, 9.764, 9.843], [4.935, 7.755, 5.869], [0.576, 4.932, 6.968], [10.242, 9.147, 5.84], [0.756, 7.913, 10.663], [8.544, 0.053, 9.913], [5.74, 2.671, 9.613], [5.98, 1.523, 8.473], [8.647, 7.459, 10.171], [3.219, 7.612, 13.906], [9.261, 4.002, 10.217], [7.539, 9.736, 10.876], [1.67, 0.915, 8.697], [10.326, 1.927, 6.21], [8.086, 10.448, 8.326], [2.112, 4.567, 10.259], [1.76, 7.866, 13.137], [2.116, 0.498, 17.342], [2.616, 8.732, 19.138], [1.878, 4.614, 24.631], [9.327, 2.826, 15.387], [8.883, 6.059, 23.101], [1.552, 5.626, 16.914], [2.078, 3.688, 21.149], [10.604, 7.111, 20.355], [8.621, 3.583, 20.568], [7.469, 2.012, 15.743], [7.126, 2.224, 22.625], [5.051, 4.711, 18.236], [1.871, 2.171, 24.568], [3.769, 1.027, 19.036], [3.627, 3.467, 24.207], [10.598, 9.266, 20.217], [7.128, 3.474, 24.212], [1.919, 6.604, 20.971], [5.381, 9.865, 24.628], [3.529, 2.545, 20.528], [10.625, 7.466, 22.61], [0.546, 10.263, 16.2], [5.171, 10.302, 17.374], [3.184, 3.505, 18.579], [8.918, 10.163, 19.456], [1.56, 0.037, 19.294], [7.131, 10.194, 22.814], [8.884, 9.871, 24.626], [10.65, 3.325, 20.742], [3.631, 4.938, 22.816], [0.362, 4.96, 19.497], [7.029, 6.995, 20.257], [10.628, 10.193, 22.804], [5.444, 3.444, 19.952], [3.626, 2.216, 22.62], [7.876, 8.563, 19.376], [5.381, 0.808, 23.106], [10.631, 8.72, 24.194], [1.879, 0.805, 23.093], [10.62, 2.22, 22.614], [2.143, 0.869, 20.984], [9.977, 6.7, 14.678], [8.837, 6.383, 20.947], [8.879, 2.178, 24.577], [5.381, 6.056, 23.104], [3.843, 1.238, 15.294], [3.632, 8.719, 24.198], [7.141, 7.472, 22.619], [3.634, 7.465, 22.615], [3.633, 10.19, 22.807], [5.375, 4.617, 24.636], [9.902, 3.356, 17.088], [0.363, 7.435, 18.394], [1.88, 7.423, 24.563], [5.371, 1.014, 20.962], [1.139, 3.903, 17.915], [7.146, 2.374, 20.55], [8.891, 7.428, 24.576], [7.13, 4.944, 22.822], [8.772, 0.92, 20.986], [8.879, 0.812, 23.099], [1.88, 6.051, 23.097], [3.689, 7.396, 20.392], [5.374, 2.174, 24.581], [0.382, 4.019, 14.568], [5.386, 7.424, 24.574], [8.88, 4.622, 24.632], [10.63, 4.938, 22.812], [5.249, 6.269, 21.004], [7.136, 8.721, 24.204], [10.626, 3.468, 24.203], [1.882, 9.865, 24.618], [5.551, 10.009, 15.149], [10.203, 0.026, 17.973], [0.505, 5.569, 12.218], [5.419, 10.434, 19.2], [9.466, 9.469, 15.405], [4.253, 7.24, 12.704], [8.76, 8.173, 14.253], [2.32, 3.014, 16.291], [5.3, 8.722, 20.006], [3.615, 1.825, 17.064], [5.61, 4.956, 16.267], [5.292, 2.755, 17.155], [7.134, 8.458, 15.027], [0.95, 5.711, 14.069], [2.177, 2.403, 14.183], [3.68, 6.372, 18.567], [6.61, 5.791, 18.799], [7.12, 0.837, 19.039], [3.869, 8.777, 14.743], [1.984, 7.303, 17.586], [0.752, 2.217, 19.218], [1.644, 8.529, 16.257], [2.428, 4.194, 12.956], [7.941, 4.256, 14.768], [6.333, 3.516, 15.297], [10.828, 1.37, 14.982]]}, "notes_on_the_results": {"known_limit": "Where our DFT code holds a lanthanide's 4f shell in the core, it uses pslibrary's PAW files with an added f projector. That projector was set by agreement with VASP, so a repeat in VASP isn't wholly independent. "}, "run_times": ["melt and quench of 2 cells with the learned potential PET-MAD, 64 runs (170 atoms): 2,602 to 6,623 s each on 4 vCPUs (AMD EPYC, Intel Xeon).", "r²SCAN relaxation in our DFT code, 128 runs (170 atoms): 112 to 731 s each on 16 vCPUs (AMD EPYC, Intel Xeon).", "HSE06 single point in our DFT code, 4 runs (170 atoms): 587 to 910 s each on 16 vCPUs (AMD EPYC, Intel Xeon)."]}